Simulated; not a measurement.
{"formula": "YAg2GaS4", "space_group": "P1", "property": "point defect", "of": {"defect": "Zr on Y's site", "site": ["Y", "1a", 0.3793, 0.5927, 0.9736]}, "method": {"name": "DD-RSH-CAM supercell at one k-point, with the atoms held where r²SCAN left them after a search in PBEsol, and corrected for its size", "program": "VASP 6.6.1, with our DFT code for the band gap and the permittivities, and pydefect 0.10.1 for the correction", "known_error": "Seventeen donors' levels were 0.19 eV from measured ones on average, but the six deeper than 0.1 eV were 0.4 off and the worst 1.7."}, "notes": ["Charges from +1 to −1 were calculated, in a supercell of 64 atoms whose images lie 12.2 Å apart. There, at one mean-value k-point, away from Γ, VASP relaxed twelve defect structures with PBEsol, and then, with r²SCAN, the best at each charge that the defect held. A relaxation stops, often at its first step in the second functional, once it is predicted to gain under 4 meV more in the first or 8 meV in the second, and that gain is counted. One that runs out of steps may have up to 50 meV left. The size correction (after Kumagai and Oba) uses a static permittivity of 10.6 to 13.5 by axis. Of two sites it is on the one that is lowest at a charge of +1, by 0.17 eV in PBEsol. Its other charges were started only there, and on another site its levels may differ.", "VASP then ran DD-RSH-CAM on four of the defect's structures and on the perfect cell, with the atoms held. Those are the states that were stable in r²SCAN or might become so, with any other spin that lay lowest in PBEsol but that neither of the two could hold, and the hybrid hasn't tested any other charge. The valence-band top is the perfect cell's highest level, moved by r²SCAN's step from its k-point to the true top, and the gap of 2.2 eV is DD-RSH-CAM's by our DFT code. DD-RSH-CAM's share of exact exchange falls from 100% at short range to 16% at long range, which is the inverse of the crystal's electronic permittivity, and is half way between at 0.4 Å.", "Where Zr has a partly filled d or f shell, its levels are less sure, since its structures and spins come from semilocal functionals, and a hybrid too can misplace such a shell.", "Only the nearest neighbours are listed, so longer bonds may be left out.", "The remaining notes are on the crystal's structure and ground state.", "r²SCAN puts Cu's and Ag's filled d levels too high, so such a compound's gap is typically 0.6 to 1.1 eV too narrow, and can close."], "caution": "Some of these results are doubtful; see the notes after them.", "structure": {"cell": {"a": 7.535, "b": 7.786, "c": 7.801, "alpha": 103.25, "beta": 109.99, "gamma": 112.96}, "sites": [["Ag", "1a", 0, 0, 0], ["Ag", "1a", 0.2212, 0.9388, 0.4368], ["Ag", "1a", 0.4782, 0.1818, 0.1636], ["Ag", "1a", 0.7244, 0.4127, 0.9578], ["Y", "1a", 0.3793, 0.5927, 0.9736], ["Y", "1a", 0.8565, 0.0787, 0.4417], ["Ga", "1a", 0.4332, 0.5495, 0.5205], ["Ga", "1a", 0.9695, 0.5799, 0.5732], ["S", "1a", 0.2873, 0.372, 0.1832], ["S", "1a", 0.3479, 0.3088, 0.6533], ["S", "1a", 0.3521, 0.7784, 0.6914], ["S", "1a", 0.4241, 0.8868, 0.2559], ["S", "1a", 0.812, 0.7776, 0.6268], ["S", "1a", 0.8255, 0.7899, 0.1558], ["S", "1a", 0.8793, 0.3556, 0.2738], ["S", "1a", 0.929, 0.3911, 0.7578]], "relaxed_in": "r²SCAN", "starting_structure": "a calculated one from the Alexandria database"}, "values": {"host_band_gap_eV": 2.2, "stable_charges": [1, -1], "transition_levels": [{"charges": "+1/-1", "above_valence_band_eV": 1.67, "below_conduction_band_eV": 0.53}]}, "ground_state": {"method": "r²SCAN", "program": "our DFT code", "energy_above_hull_meV_per_atom": 92, "magnetic_order": "none"}, "notes_on_the_results": {"notes": ["As the Fermi level rises through the gap, the defect's charge goes from +1 to −1. (+1/−1) lies 1.67 eV above the valence-band top and 0.53 eV below the conduction-band bottom. It takes more than one electron at once (negative U), and there the charge 0 lies 0.33 eV higher.", "Counting from the valence-band top, the study from r²SCAN's energies, in HSE06's gap of 1.8 eV, has (+1/−1) at 1.31 eV. That puts (+1/−1) 0.45 eV below HSE06's conduction-band bottom. Not all of that study's levels are settled.", "At a charge of +1, it has 6 S at 2.43 to 2.74 Å, where Y had 6 S at 2.60 to 2.89 Å. At a charge of −1, it has 6 S at 2.39 to 2.79 Å, where Y had 6 S at 2.60 to 2.89 Å, and 2 S atoms have moved 0.7 to 0.8 Å off their sites."]}, "run_times": {"this_property": ["Our DFT code, r²SCAN DFPT permittivity and Born charges with their ground state (16 atoms, 4×4×4 k-mesh, further k-points of its own for the field's response): 3.4 min on 16 vCPUs (Intel Xeon).", "Our DFT code, RPA@r²SCAN dielectric matrix at one q-point with its ground state (16 atoms, 1 k-point, 1,500 empty bands, 150 eV screening cutoff): 35 s on 16 vCPUs (Intel Xeon).", "Our DFT code, DD-RSH-CAM single point (16 atoms, 48 k-points): 5.1 min on 32 vCPUs (Intel Xeon).", "Our DFT code, r²SCAN single point (16 atoms, 3×3×3 k-mesh): 25 s on 4 vCPUs (Intel Xeon).", "Our DFT code, HSE06 single point (16 atoms, 48 k-points): 3.5 min on 32 vCPUs (Intel Xeon).", "Our DFT code, r²SCAN single point with band energies (16 atoms, 4×4×4 k-mesh, bands at 4 k-points): 21 s on 16 vCPUs (Intel Xeon).", "Our DFT code, r²SCAN DFPT Γ-point phonons, permittivity and Born charges with their ground state (16 atoms, 4×4×4 k-mesh, further k-points of its own for the field's response): 5.7 min on 16 vCPUs (Intel Xeon).", "pydefect, finite-size charge corrections, 21 runs: 2 to 5 s each on 4 vCPUs, summing to 53 s.", "Its runs, timed or not, include those on the perfect crystal, and the semilocal search for the defect's structures."]}}